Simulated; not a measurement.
{"formula": "LuYO3", "space_group": "P6_3/mmc", "property": "effective masses", "method": {"name": "r²SCAN without spin–orbit coupling or phonons, as the bare bands' conductivity masses, averaged over each edge's carriers at 300 K", "program": "The DFT code and BoltzTraP2 26.3.1", "known_error": "In our tests against HSE06 with spin–orbit coupling, r²SCAN's mean masses were 8% off for the electrons of 12 semiconductors and 13% off for the holes of nine, which were mostly too light."}, "notes": ["A carrier's mass is the harmonic mean over directions.", "The distance to the next band is the least at one k-point, among the states within 0.1 eV of the edge.", "r²SCAN puts lutetium's filled 4f level too high, so it may form the valence top here or mix into it, where a real crystal's doesn't.", "The remaining notes are on the crystal's structure and ground state.", "The gap in r²SCAN is typically 20 to 30% too narrow, by our tests."], "caution": "The crystal's structure or ground state is in some doubt; see the notes after the results.", "values": {"electron_mass_mₑ": 0.45, "electron_masses_by_direction_mₑ": {"in the ab plane": 0.39, "along c": 0.65}, "electron_density_of_states_mass_mₑ": 0.45, "effective_density_of_conduction_states_at_300_K_per_cm3": 7.6e+18, "conduction_bottom_at": "Γ", "distance_to_the_next_conduction_band_eV": 0.43, "hole_mass_mₑ": 1.5, "hole_masses_by_direction_mₑ": {"in the ab plane": 3.1, "along c": 0.75}, "hole_density_of_states_mass_mₑ": 1.6, "effective_density_of_valence_states_at_300_K_per_cm3": 5.3e+19, "valence_top_at": "Γ", "distance_to_the_next_valence_band_eV": 0.32}, "structure": {"cell": {"a": 3.648, "c": 12.694}, "sites": [["Lu", "2c", "1/3", "2/3", 0.25], ["Y", "2a", 0, 0, 0], ["O", "2b", 0, 0, 0.25], ["O", "4f", "1/3", "2/3", 0.0782]], "relaxed_in": "r²SCAN", "starting_structure": "a calculated one from the Materials Project"}, "ground_state": {"method": "r²SCAN", "program": "dft", "energy_above_hull_meV_per_atom": 75, "magnetic_order": "none"}, "notes_on_the_results": {"notes": ["The remaining notes are on the crystal's structure and ground state.", "Another structure of this formula, one built by analogy with a form of TmYO₃, in space group C2, lies 73 meV per atom below the crystal."]}, "run_times": {"this_property": ["r²SCAN single point with band energies, 3 runs (10 atoms, 98 k-points): from 9 s (bands at 48 k-points) to 11 s (bands at 93 k-points) on 4 vCPUs (AMD EPYC), summing to 30 s.", "r²SCAN single point with band energies, 2 runs (10 atoms, 98 k-points, bands at 320 k-points): 5 to 10 s each on 16 vCPUs (AMD EPYC).", "BoltzTraP2, band interpolation and Boltzmann transport (10 atoms, 4 bands, 170 irreducible k-points): 8 s on 4 vCPUs (Intel Xeon).", "Together these used 6.5 vCPU-minutes."]}}